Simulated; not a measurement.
{"formula": "Y3CuO6", "space_group": "P-1", "property": "electronic permittivity and Born charges", "method": {"name": "HSE06 perturbation theory, with the ions held, on the structure from r²SCAN", "program": "dft", "known_error": "In our tests of HSE06 on 19 crystals without moments, the electronic permittivity was typically 2% from the measured one, and at worst 35% too low."}, "notes": ["The indices and the reflectance, at normal incidence, hold well below the gap and above the vibrations, and the polarisability is by Clausius and Mossotti's relation. A single permittivity is a mean over directions, and the single index and the reflectance follow from the mean electronic permittivity. The principal indices are listed lowest first, and the birefringence is their spread.", "Tensors have x along a and y in the plane of a and b, and a Born tensor is that of the atom at its site's listed position, with a row for each direction of the field. An element's sites are numbered in the structure's order.", "The structure's stability wasn't tested in HSE06.", "The remaining notes are on the crystal's structure and ground state.", "In our tests on oxides and fluorides of Cu or Ag that is beyond divalent, the gap in r²SCAN was typically 45 to 65% narrower than HSE06's, which may itself be too wide."], "caution": "Some of these results are doubtful; see the notes after them.", "values": {"electronic_permittivity": 4.51, "refractive_index": 2.12, "principal_refractive_indices": [1.907, 2.169, 2.278], "birefringence": 0.371, "reflectance_below_the_gap": 0.129, "electronic_polarisability_Å3_per_formula_unit": 16.6, "electronic_permittivity_tensor": [[3.96, 0.13, -0.48], [0.13, 5.17, 0.05], [-0.48, 0.05, 4.39]], "born_charges_e": [{"site": "Y1", "mean": 3.86, "tensor": [[4.19, 0.25, -0.49], [0.02, 3.14, -0.21], [0.01, -0.69, 4.24]]}, {"site": "Y2", "mean": 3.96, "tensor": [[3.51, -0.06, 0.13], [0.11, 4.61, 0.04], [0.05, 0.36, 3.76]]}, {"site": "Cu", "mean": 1.79, "tensor": [[1.18, 0.08, -0.48], [0.08, 2.61, 0.31], [-0.66, 0.32, 1.58]]}, {"site": "O1", "mean": -2.11, "tensor": [[-1.93, 0.22, 0.23], [0.34, -2.22, -0.52], [0.25, -0.33, -2.18]]}, {"site": "O2", "mean": -2.08, "tensor": [[-1.87, -0.37, -0.1], [-0.59, -2.68, 0.58], [-0.02, 0.35, -1.7]]}, {"site": "O3", "mean": -2.59, "tensor": [[-2.39, 0.05, 0.23], [0.1, -2.59, -0.15], [0.04, -0.19, -2.8]]}]}, "structure": {"cell": {"a": 3.579, "b": 5.394, "c": 6.826, "alpha": 91.11, "beta": 102.29, "gamma": 91.53}, "sites": [["Y", "1a", 0, 0, 0], ["Y", "2i", 0.3908, 0.468, 0.73], ["Cu", "1b", 0, 0, 0.5], ["O", "2i", 0.1236, 0.8049, 0.302], ["O", "2i", 0.1499, 0.2904, 0.388], ["O", "2i", 0.4798, 0.7428, 0.9788]], "relaxed_in": "r²SCAN", "starting_structure": "a calculated one from the Open Quantum Materials Database"}, "ground_state": {"method": "r²SCAN", "program": "dft", "energy_above_hull_meV_per_atom": 20, "magnetic_order": "none"}, "notes_on_the_results": {"notes": ["Where the gap without exact exchange is narrow or closed, as it is here, HSE06's electronic permittivity can be far off."]}, "run_times": {"this_property": ["HSE06 single point (10 atoms, 72 k-points): 15 s on 16 vCPUs (AMD EPYC).", "HSE06 DFPT permittivity and Born charges with their ground state (10 atoms, 72 k-points): 13 min on 16 vCPUs (AMD EPYC).", "Together these used 3.4 vCPU-hours."]}}